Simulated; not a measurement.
{"formula": "CsAg3TiSe4", "space_group": "P-43m", "property": "refractive index and optical absorption", "method": {"name": "r²SCAN+rVV10 by independent particles, moved to HSE06's gap, without excitons, local fields, phonons or spin–orbit coupling", "program": "dft", "known_error": "In our tests on 54 crystals with direct gaps over 1.2 eV, it missed the refractive index measured below the gap by 3% on average, while Abbe numbers were about a quarter too high, and absorption near the edge was often only half the measured."}, "notes": ["The onsets share the error of HSE06's gap. In our tests on nine compounds of Cu with an early transition metal, HSE06 was usually too wide, by 0.3 eV on average, and in two such oxides of Ag it was within 0.25.", "The remaining notes are on the crystal's structure and ground state.", "r²SCAN+rVV10 puts Cu's and Ag's filled d levels too high, so such a compound's gap is typically 0.6 to 1.1 eV too narrow, and can close."], "caution": "Some of these results are doubtful; see the notes after them.", "structure": {"cell": {"a": 6.516}, "sites": [["Cs", "1a", 0, 0, 0], ["Ag", "3c", 0, 0.5, 0.5], ["Ti", "1b", 0.5, 0.5, 0.5], ["Se", "4e", 0.2879, 0.2879, 0.2879]], "relaxed_in": "r²SCAN+rVV10", "starting_structure": "a calculated one, made by putting other elements into a structure from the Materials Project or the Crystallography Open Database and relaxing it with the learned potential PET-OMat"}, "values": {"refractive_index_at_long_wavelengths": 2.31, "electronic_permittivity": 5.33, "refractive_index_at_589_nm": 2.5, "abbe_number": null, "onset_of_direct_absorption_at_1_per_μm_eV": 2.94, "onset_above_band_gap_eV": 0.83, "onset_of_direct_absorption_at_10_per_μm_eV": 3.1, "direct_absorption_at_589_nm_per_μm": 0, "efficiency_of_an_ideal_solar_cell_0.5_μm_thick_by_direct_absorption_percent": 3.6}, "ground_state": {"method": "r²SCAN+rVV10", "program": "dft", "energy_above_hull_meV_per_atom": 84, "magnetic_order": "none"}, "notes_on_the_results": {"notes": ["Every transition is moved up by 0.81 eV, which makes the least direct gap 2.81 eV, as in HSE06. The band gap in HSE06 is 2.11 eV, and without phonons nothing is absorbed between the two.", "The transition across r²SCAN+rVV10's least direct gap, at M, is forbidden or nearly so: its Kane energy 2|p|²/m is under 0.01 eV. The first transition at that point whose mean Kane energy is 1 eV or more lies 1.05 eV higher.", "Up to 10 eV, the mean ε₂, smoothed by 0.1 eV, has 5 peaks, of which the lowest in energy and the most prominent are 5.7 at 3.9 eV, 7.1 at 4.4 eV, 7.3 at 5.2 eV and 6.2 at 7.7 eV.", "The index rises by 0.1962 from 656 to 486 nm, for an Abbe number of 7.6, which doesn't count, since with phonons the crystal would absorb some of that light across its indirect gap.", "Sunlight (AM1.5G) offers 12.3 mA/cm² above the band gap of 2.11 eV, of which a film 500 nm thick on a mirror, with no reflection at its front, absorbs 2.2 by direct transitions. With only the radiative loss of a perfect absorber with that gap, a film's efficiency would be 3.6%. With so indirect a gap a real film also absorbs with a phonon's help, as silicon does, and could be far more efficient.", "The remaining notes are on the crystal's structure and ground state.", "Another structure of this formula, one from OQMD in space group P2_1/m, lies 81 meV per atom below the crystal."]}, "run_times": {"this_property": ["HSE06 single point with band energies (9 atoms, 54 k-points, bands at 2 k-points): 22 s on 16 vCPUs (Intel Xeon).", "r²SCAN+rVV10 single point with independent-particle optics (9 atoms, 54 k-points, 125 bands, k·p interpolation between the k-points): 45 s on 4 vCPUs (Intel Xeon).", "r²SCAN+rVV10 single point with independent-particle optics (9 atoms, 54 k-points, 1 k-point for the optics, 23 empty bands): 28 s on 4 vCPUs (Intel Xeon).", "Together these used 11 vCPU-minutes."]}}